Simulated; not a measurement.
{"formula": "In2TiBr2Cl4", "space_group": "C2/m", "property": "Bader charges", "method": {"name": "r²SCAN+U+rVV10 (U = 1.4 eV on Ti), with Bader's analysis of the density", "program": "our DFT code", "known_error": "In our tests on over 100 crystals, our DFT code's and VASP's mean charges of an element differed by 0.01 e in the median, and by about 0.3 e at most, in perchlorates, where our DFT code's match a calculation with all the electrons."}, "notes": ["A Bader charge is not an oxidation state: in a salt it's usually smaller, and in an alloy it also counts how the atoms share the space.", "Our own script averages the atoms' charges, and gives any maximum of the density on a bond between two like atoms of a non-metal or metalloid to those atoms.", "The remaining notes are on the crystal's structure and ground state.", "In our tests on five chlorides and bromides, the gap in r²SCAN with a U was up to 1.5 eV too narrow."], "structure": {"cell": {"a": 12.364, "b": 6.861, "c": 6.922, "beta": 124.57}, "sites": [["In", "4i", 0.2463, 0, 0.7713], ["Ti", "2a", 0, 0, 0], ["Br", "4i", 0.2469, 0, 0.2906], ["Cl", "8j", 0.0195, 0.2403, 0.7819]], "relaxed_in": "r²SCAN+U+rVV10 (U = 1.4 eV on Ti)", "starting_structure": "a calculated one from the Alexandria database"}, "values": {"mean_charges_e": {"In": 0.84, "Ti": 2.08, "Br": -0.59, "Cl": -0.65}, "mean_basin_volumes_Å3": {"In": 28.5, "Ti": 8.4, "Br": 32.3, "Cl": 27.9}}, "ground_state": {"method": "r²SCAN+U+rVV10", "program": "our DFT code", "energy_above_hull_meV_per_atom": 64, "magnetic_order": "none"}, "run_times": {"this_property": ["Our DFT code, r²SCAN+U+rVV10 single point with Bader charges (9 atoms, 162 k-points): 49 s on 4 vCPUs (Intel Xeon)."]}}